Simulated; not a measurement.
{"fragment": "Si2H6", "formula": "Si2H6", "covered_by": "F*, 20 in the cell, or 14.8 a nm²", "face": "Mo₃Si(110)", "about": "Part of a network of reactions for the thermal atomic layer deposition of Mo3Si on itself. The slab was cut from the crystal at rev-vdW-DF2's lattice (a = 4.891 Å), and is 6.7 Å thick, with its lowest 44% of atoms held and Si outermost. In rev-vdW-DF2 it had the lowest surface energy of 15 endings of 5 low-index faces that aren't polar, each in its smallest cell, at chemical potentials midway between those of the film's equilibria with its two neighbouring solids. In rev-vdW-DF2's tests of this slab with Cl, CO and an adatom, a finer k-mesh than the energies' moved an energy of adsorption by up to 0.008 eV (0.5%), a wider cell (where the site was the same) by 0.005 eV (0.3%), and more held layers by 0.05 eV (3.1%), where the percentages are of those energies' mean size.", "method": "Plane-wave PAW DFT in our DFT code. rev-vdW-DF2 made the structures and vibrations, from starts that learned potentials proposed, and r²SCAN+rVV10, optB88-vdW and RPBE are single points on those structures. optB88-vdW is close kin to rev-vdW-DF2, so their agreement shows little. RPBE has no dispersion, so it binds large fragments too weakly, to the slab and to each other. A star marks what is adsorbed. Energies are electronic, with no zero-point energy unless they say so. PET-MAD ran with D3 dispersion. The slab is Mo48Si24, with its lowest 32 atoms held, in a cell of 1.35 nm² by 27.5 Å, with a dipole correction. Its k-mesh is 2×2 shifted for structures and 3×3 shifted for energies, which are extrapolated from a Gaussian smearing of 0.2 eV. Each energy had a search for lower electronic states. rev-vdW-DF2's also tested for a magnet, and the other methods have spin only where it found one. In a bond or a structure the slab's atoms are marked (s) and the layer's (l), and z is from the slab's highest atom under the layer alone. Atoms count as bonded within 1.22 times the sum of their covalent radii plus 0.1 Å, and hollows of different stacking aren't told apart. Wavenumbers are with the slab held still, so by the reduced mass the stretch of a bond to one of its atoms is too low, by up to about half where that atom is much the lighter. The layer is held still too, so the stretch of a heavy atom's bond to one of its light atoms can be several times too low. The layer's copies are spectators, and whatever the equation names is added to them. Every structure has that same count, which stay whole on the slab but are arranged anew, and its energy is taken against the layer alone, as its own search arranged it, which needn't be the lowest way. What is added can squeeze the spectators into the rest of a small cell, which can cost more than on a wide face at this coverage. Only a metal atom that is added, bare or in a complex, may bond to spectators, and not if one of its ligands is their like. Any other bond to one counts as another species, and so as another step. Whether such a layer would form, or last at a process's temperature, isn't tested here.", "the_layer_alone_in_rev-vdW-DF2": {"copies_by_their_bonds": {"F to 1 Mo and 1 Si": 13, "F to 1 Si": 7}, "it_rebuilds_the_face": "It moves atoms of the slab by up to about 1.2 Å."}, "known_errors": ["Against 9 binding energies of H, O and small molecules on Ru, Rh and Ir, derived from measurements, the mean absolute error was 0.33 eV (29% of the mean size) in rev-vdW-DF2, 0.49 (43%) in r²SCAN+rVV10, 0.33 (29%) in optB88-vdW and 0.29 (25%) in RPBE. In rev-vdW-DF2, all of them were too strong. RPBE's error is mostly that of NH₃ and two alkanes, which it binds too weakly or not at all. In rev-vdW-DF2, 7 differences between them of over 0.2 eV (0.61 on average) were 25% off, and 100% had the right sign. So rev-vdW-DF2 missed our pass mark (0.2 eV and 25%, with differences under 50% off and 85% right in sign). Trends between faces are barely tested. No measured case had a halogen, a precursor or a large ligand, or was on Mo or a compound.", "That check is of clean faces. Among spectators only two values were checked, water's binding among O on Ru and CO's barrier to burning among O on Rh (with 0.44 of a layer, against the measured 0.5), and the mean absolute error was 0.18 eV (20% of the mean size) in rev-vdW-DF2, 0.33 (37%) in r²SCAN+rVV10, 0.18 (21%) in optB88-vdW and 0.27 (30%) in RPBE. These are too few for a pass.", "A lower arrangement may exist. A fragment that is no step's reactant has seldom had such a start.", "Of 161 random states and tops on covered faces, a search twice as long from another seed found one lower by over 0.1 eV for 29 (18%), by 1.12 eV at most, and only a higher one for 25. It found one for 1 of the 2 that had none.", "In 14 random cases with no spin in the narrower cells, VASP's r²SCAN+rVV10 gave the saddles' heights over their two ends within 0.008 eV of this program's on average (1.0% of their mean size), and 0.04 eV at worst."], "search": "The learned potential PET-MAD relaxed 112 starts, and then 96 changes to the lowest. The starts brought the free molecule down onto the layer or into a hole in it, or took its poses from the clean face, so a lower form may lie behind a barrier. Some were set aside, as one of the slab's atoms left its site (18 starts); it broke up (12 starts). Another learned potential relaxed the lowest again. DFT relaxed 5 of the proposed structures.", "reaction": "Si2H6(g) → Si2H6*", "its_energy_eV": {"covered": {"rev-vdW-DF2": -0.3, "r²SCAN+rVV10": -0.32, "optB88-vdW": -0.44, "RPBE": 0.19, "range": "0.63 eV, 202% of their mean size (0.14 eV without RPBE)", "signs": "differ, but only by RPBE's"}, "clean": {"rev-vdW-DF2": -1.72, "r²SCAN+rVV10": -1.86, "optB88-vdW": -1.53, "RPBE": -0.82}}, "rise_from_the_clean_face_eV": {"rev-vdW-DF2": 1.42, "r²SCAN+rVV10": 1.54, "optB88-vdW": 1.09, "RPBE": 1.01, "range": "0.53 eV, 42% of their mean size (0.45 eV without RPBE)", "signs": "agree"}, "in_rev-vdW-DF2": {"bonded": "it lies clear of the slab", "bonded_on_the_clean_face": "Si to 2 Mo and 2 Si; H to 1 Mo; Si to 1 Mo and 1 Si; H to 1 Si", "bonds_to_the_slab_Å": "none, and the nearest contact is 3.31 Å", "own_bonds_Å": {"Si1–H2": 1.49, "Si1–H3": 1.49, "Si1–H4": 1.49, "Si1–Si5": 2.35, "Si5–H6": 1.49, "Si5–H7": 1.49, "Si5–H8": 1.49}, "bader_charge_e": 0.04, "bader_charges_e": {"Si1": 1.94, "H2": -0.65, "H3": -0.64, "H4": -0.64, "Si5": 1.95, "H6": -0.65, "H7": -0.64, "H8": -0.64}, "work_function_eV": {"the_layer_alone": 6.33, "with_it": 6.29}, "wavenumbers_cm-1": "31 35 44 58 75 136 224 358 371 418 607 610 810 884 911 914 928 931 2144 2151 2154 2157 2165 2167", "to_the_nearest_spectators_Å": ["H8–F(l) 2.64", "H3–F(l) 2.76", "H8–F(l) 2.85"], "structure_Å": "Si1 0.00 0.00 3.78; H2 0.49 0.02 5.19; H3 1.18 0.12 2.87; H4 -0.66 -1.32 3.54; Si5 -1.51 1.75 3.42; H6 -2.72 1.57 4.28; H7 -0.89 3.07 3.74; H8 -1.95 1.77 2.00; F(l) -4.16 0.73 0.98; F(l) 2.62 0.13 0.51; F(l) -2.97 3.98 0.53"}, "notes": ["Si2H6* is bound differently on the clean face (Si to 2 Mo and 2 Si; H to 1 Mo; Si to 1 Mo and 1 Si; H to 1 Si), so the two faces' values are of unlike states."], "doubts": ["Some of these results are doubtful; see the notes after them."], "notes_on_the_results": {"doubts": ["Si2H6*, with the layer, moves an atom of the slab by about 1.17 Å, so it doesn't simply lie on the face as that was cut.", "On PET-MAD 15 of 112 starts of Si2H6* broke up, so it may split where it reaches the slab, as most of those starts put it in a ready hole in the layer. Its state is only the lowest that stayed whole."]}, "run_times": ["a search for a fragment's layers with the learned potential PET-MAD (104 atoms): 5,550 s on 16 vCPUs (AMD EPYC).", "anneals by molecular dynamics, and relaxations with a learned potential, and not DFT (92 atoms): 136 s on one shared H100.", "relaxations with a learned potential, and not DFT, 2 runs (92 to 100 atoms): 2 to 3 s each on one shared H100.", "rev-vdW-DF2 relaxation of a slab in our DFT code, 10 runs (92 to 100 atoms): 81 to 557 s each on 16 vCPUs (AMD EPYC, Intel Xeon).", "rev-vdW-DF2 single point on a slab in our DFT code, with a search for lower electronic states, 7 runs (92 to 100 atoms): 38 to 830 s each on 16 vCPUs (AMD EPYC, Intel Xeon).", "a search for a fragment's poses with the learned potential PET-MAD (80 atoms): 496 s on 16 vCPUs (AMD EPYC).", "a search for a fragment's poses among spectators with the learned potential PET-MAD (100 atoms): 2,013 s on 16 vCPUs (Intel Xeon).", "r²SCAN+rVV10 single point on a slab in our DFT code, with a search for lower electronic states, 4 runs (92 to 100 atoms): 188 to 981 s each on 16 vCPUs (AMD EPYC, Intel Xeon).", "optB88-vdW single point on a slab in our DFT code, with a search for lower electronic states, 4 runs (92 to 100 atoms): 61 to 188 s each on 16 vCPUs (AMD EPYC, Intel Xeon).", "RPBE single point on a slab in our DFT code, with a search for lower electronic states, 4 runs (92 to 100 atoms): 59 to 122 s each on 16 vCPUs (AMD EPYC, Intel Xeon).", "rev-vdW-DF2 force constants of an adsorbate by finite differences in our DFT code, 2 runs (100 atoms): 385 to 648 s each on 16 vCPUs (AMD EPYC, Intel Xeon).", "rev-vdW-DF2 relaxation with a molecule's height held in our DFT code, with the learned potential PET-MAD choosing the steps, 2 runs (100 atoms): 93 to 153 s each on 16 vCPUs (AMD EPYC, Intel Xeon)."]}